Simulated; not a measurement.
{"formula": "KTcBr5", "space_group": "P-1", "property": "effective masses", "method": {"name": "r²SCAN+rVV10 without spin–orbit coupling or phonons, as the bare bands' conductivity masses, averaged over each edge's carriers at 300 K", "program": "The DFT code and BoltzTraP2 26.3.1", "known_error": "We have no test on magnets, whose masses depend strongly on the functional."}, "notes": ["A carrier's mass is the harmonic mean over directions.", "The distance to the next band is the least at one k-point, among the states within 0.1 eV of the edge.", "The moments are held in their order, which a real crystal may have lost at 300 K. Another order, even of nearly the same energy, can halve or double a heavy mass.", "Values are capped at 50 mₑ. A heavier mass is only rough, and the interpolation's noise can make it far too light.", "The remaining notes are on the crystal's structure and ground state.", "Without a U, the gap in r²SCAN+rVV10 of a compound with moments on an open d shell can be several times too narrow.", "r²SCAN+rVV10 can choose the wrong magnetic order, or give one to a crystal that really has none."], "caution": "Some of these results are doubtful; see the notes after them.", "structure": {"cell": {"a": 6.958, "b": 7.244, "c": 9.367, "alpha": 77.09, "beta": 69.25, "gamma": 72.39}, "sites": [["K", "2i", 0.155, 0.5396, 0.7277], ["Tc", "1a", 0, 0, 0], ["Tc", "1f", 0.5, 0, 0.5], ["Br", "2i", 0.1297, 0.0383, 0.7026], ["Br", "2i", 0.2448, 0.1779, 0.0144], ["Br", "2i", 0.2613, 0.6825, 0.0253], ["Br", "2i", 0.3355, 0.3075, 0.3585], ["Br", "2i", 0.3817, 0.8011, 0.3773]], "relaxed_in": "r²SCAN+rVV10", "starting_structure": "a calculated one from the Alexandria database"}, "values": {"electron_mass_mₑ": 0.98, "electron_masses_by_direction_mₑ": {"along [10−1]": 0.34, "at 18° from [101]": 9.0, "at 3° from the normal to the ac plane": "over 50"}, "electron_density_of_states_mass_mₑ": 3.3, "effective_density_of_conduction_states_at_300_K_per_cm3": 1.5e+20, "distance_to_the_next_conduction_band_of_its_spin_eV": 0.03, "hole_mass_mₑ": 2.9, "hole_masses_by_direction_mₑ": {"at 13° from [110]": 1.7, "at 15° from [1−10]": 2.5, "normal to the ab plane": "over 50"}, "hole_density_of_states_mass_mₑ": 3.9, "effective_density_of_valence_states_at_300_K_per_cm3": 1.9e+20, "distance_to_the_next_valence_band_of_its_spin_eV": 0.03}, "ground_state": {"method": "r²SCAN+rVV10", "program": "dft", "energy_above_hull_meV_per_atom": 54, "magnetic_order": "antiferromagnetic"}, "notes_on_the_results": {"notes": ["Electrons: 0.34 mₑ along [10−1], 9.00 at 18° from [101] and 79 at 3° from the normal to the ac plane, with a harmonic mean of 0.98. Their density-of-states mass, with all bands and valleys, is 3.32 mₑ. At the edge's own wavevector, the next band of its spin lies 0.16 eV higher. Among the states within 0.1 eV of the edge, that vertical distance falls to about 0.03 eV.", "Holes: 1.66 mₑ at 13° from [110], 2.45 at 15° from [1−10] and 120 normal to the ab plane, with a harmonic mean of 2.95. Their density-of-states mass, with all bands and valleys, is 3.92 mₑ. At the edge's own wavevector, the next band of its spin lies 0.17 eV lower. Among the states within 0.1 eV of the edge, that vertical distance falls to about 0.03 eV.", "The gap of these bands, 1.06 eV, is well under HSE06's, 1.79, so their edges may be other states than the real ones, or have other shapes.", "The magnetic cell is twice as large as the crystal's primitive cell. That folds the bands, so the next band can be the same one, brought from another wavevector.", "The remaining notes are on the crystal's structure and ground state.", "The crystal's relaxation began in space group C2/c with 14 atoms in the primitive cell, and didn't keep that symmetry."]}, "run_times": {"this_property": ["r²SCAN+rVV10 single point with band energies, 7 runs (28 atoms, 60 k-points, spin-polarised): from 61 s (bands at 38 k-points) to 6.6 min (bands at 160 k-points) on 16 vCPUs, summing to 19 min.", "BoltzTraP2, band interpolation and Boltzmann transport (28 atoms, 24 bands, 554 irreducible k-points): 6 s on 4 vCPUs (AMD EPYC).", "Together these used 5.2 vCPU-hours."]}}